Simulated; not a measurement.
{"material": "LaNiGa2", "space_group": "Cmmm (65)", "method": "Plane-wave PAW DFT in our DFT code, on a perfect, fully ordered crystal, which may really be disordered, or stable only at another pressure or temperature. The main method, r²SCAN, relaxed it at 0 K within its space group, and searched its primitive cell for a lower electronic or magnetic state. Its Fermi surface is in r²SCAN, PBEsol, LAK (the meta-GGA of Lebeda, Aschebrock and Kümmel), HSE06 and r²SCAN with spin–orbit coupling, all from that structure and any moments, with no further search. Spin–orbit coupling is left out unless it's named. The interpolated bands were cut into sheets at a row of energies, for a thermal mean at 295 K, and Chambers's formula was summed over the electrons' semiclassical orbits on them, without magnetic breakdown. Except in any section on phonons, the scattering isn't calculated. Every state is assumed to have either the same mean free path λ or the same relaxation time, whose size then cancels from the weak-field Hall coefficient. In r²SCAN with spin–orbit coupling the sheets are the program's coarser ones, since the run with the usual ones failed. The Hall tensors for assumed scattering in r²SCAN with spin–orbit coupling, at 295 K, and any bands' parts of them, come instead from further runs, in which our own code summed the weak-field limit of Chambers's formula over the sheets' triangles, with no orbits. Those sheets were cut at the usual accuracy, though in r²SCAN with spin–orbit coupling without the program's optional refinement.", "definitions": "The Hall tensor R is that of E = (R B) × J, and is negative for electrons. Its mean is a third of its trace. The Hall density is 1/|eR|, from that mean, and counts the carriers only for a single round pocket. ρλ is the resistivity times an equal path, and its mean is that of the mean conductivity. The Hall mobility is the size of the mean R over the mean resistivity, so in an anisotropic metal it mixes directions. It's left out where the anisotropy is extreme, or puts it above the mobility for every choice of axes. The ballistic conductance is per area of the named plane. x lies along a, y in the plane of a and b, and z at right angles to both.", "tests": "Our tests, as shares of a Hall tensor's largest component (or of 0.5e-10 m³/C, if that is more), for assumed scattering: in the main method, finer meshes and sheets moved about 4,000 metals' tensors at 0 K by a median 0.3%, about one in 100 by over 10%, and the worst by 56%. Our own sum over the triangles stands in for the orbits where the usual sheets failed, where ρλ differs over tenfold between directions, or where the tensors at 0 and 295 K lie very far apart. In PBEsol, VASP with BoltzTraP2 repeated 131 cells of up to 8 atoms within a median 2.5% for equal paths and 5% for equal times, though a tenth were over about 20% off, and the worst 73%. The finer settings moved the mean transverse magnetoresistance at 100 T nm by a median 0.3% of itself and up to 20%, where it's over 0.001%. HSE06's k-mesh is twice as coarse as the others', and neither it nor the phonons' meshes were tested.", "lab_check": "Our Hall coefficients missed their lab check, which was fixed beforehand for equal paths. In 15 nonmagnetic compounds at room temperature, two of them silicides and none an aluminide, the main method's differed from the measured ones by a median 59%, with one sign wrong, and 5 of 14 elements' signs were wrong too. For equal times the compounds' differed by 57%, with no sign wrong. With the phonons' own scattering they differed by 39%, with no sign wrong, in the 14 that gave a value. Most of the measurements are of films or were read off figures, and three doubtful ones were left out. Other studies of three of our worst misses, which we looked for only afterwards, differ from those used by up to tenfold and lie nearer to ours, so these figures may overstate our errors up to twofold.", "doubts": ["Some of these results are doubtful; see the notes after them."], "with_the_phonons'_scattering": "Its phonons weren't calculated, so its stability is unchecked too.", "Hall_coefficient_at_295_K_for_assumed_scattering_1e-10_m3_C": {"r²SCAN": {"equal_mean_free_paths": {"field along a": -0.48, "field along b": 0.011, "field along c": 3.2, "mean": 0.91}, "equal_relaxation_times": {"field along a": -0.362, "field along b": 0.97, "field along c": 5.41, "mean": 2.01}}, "PBEsol": {"equal_mean_free_paths": {"field along a": 2.02, "field along b": -0.019, "field along c": 0.905, "mean": 0.969}, "equal_relaxation_times": {"field along a": 0.853, "field along b": 1.09, "field along c": 2.58, "mean": 1.51}}, "LAK": {"equal_mean_free_paths": {"field along a": -0.415, "field along b": 0.053, "field along c": 3.05, "mean": 0.896}, "equal_relaxation_times": {"field along a": -0.428, "field along b": 0.833, "field along c": 5.4, "mean": 1.94}}, "HSE06": {"equal_mean_free_paths": {"field along a": 1.46, "field along b": -0.086, "field along c": 1.29, "mean": 0.888}, "equal_relaxation_times": {"field along a": 1.22, "field along b": 0.743, "field along c": 3.35, "mean": 1.77}}, "r²SCAN with spin–orbit coupling": {"equal_mean_free_paths": {"field along a": -0.561, "field along b": -0.048, "field along c": 3.37, "mean": 0.919}, "equal_relaxation_times": {"field along a": -0.424, "field along b": 0.916, "field along c": 5.52, "mean": 2.0}}}, "its_mean_for_equal_paths": {"sign": "All 5 methods with a value have it positive, though they share that assumption.", "range_across_methods_1e-10_m3_C": 0.081, "as_percent_of_their_mean_size": 8.8}, "from_that_mean": {"r²SCAN": {"sign": "as of holes", "Hall_density_1e22_per_cm3": 6.86, "Hall_density_per_atom": 1.35, "Hall_mobility_for_each_nm_of_path_cm2_V_s": 0.645}, "PBEsol": {"sign": "as of holes", "Hall_density_1e22_per_cm3": 6.44, "Hall_density_per_atom": 1.27, "Hall_mobility_for_each_nm_of_path_cm2_V_s": 0.728}, "LAK": {"sign": "as of holes", "Hall_density_1e22_per_cm3": 6.96, "Hall_density_per_atom": 1.38, "Hall_mobility_for_each_nm_of_path_cm2_V_s": 0.64}, "HSE06": {"sign": "as of holes", "Hall_density_1e22_per_cm3": 7.03, "Hall_density_per_atom": 1.39, "Hall_mobility_for_each_nm_of_path_cm2_V_s": 0.659}, "r²SCAN with spin–orbit coupling": {"sign": "as of holes", "Hall_density_1e22_per_cm3": 6.79, "Hall_density_per_atom": 1.34, "Hall_mobility_for_each_nm_of_path_cm2_V_s": 0.646}}, "by_band_in_r²SCAN_for_equal_paths": {"about": "The bands near the Fermi level, upwards in energy, but for those with next to no part. Two that a screw axis sticks together on a face of the zone count as one.", "bands": [{"percent_of_the_conductivity": 15.5, "part_of_the_mean_Hall_coefficient_1e-10_m3_C": 2.41}, {"percent_of_the_conductivity": 34.3, "part_of_the_mean_Hall_coefficient_1e-10_m3_C": -0.415}, {"percent_of_the_conductivity": 22.8, "part_of_the_mean_Hall_coefficient_1e-10_m3_C": -0.464}, {"percent_of_the_conductivity": 15.3, "part_of_the_mean_Hall_coefficient_1e-10_m3_C": -0.265}, {"percent_of_the_conductivity": 12.1, "part_of_the_mean_Hall_coefficient_1e-10_m3_C": -0.357}]}, "magnetoresistance": {"about": "The rise of the resistivity in a field, in % and to no finer than 0.001, for equal paths. It depends only on the field times the path. A mean is over fields and currents along x, y and z. These values have no lab check.", "transverse_mean": {"r²SCAN": {"100 T nm": 2.3, "1000 T nm": 55.0}, "PBEsol": {"100 T nm": 2.3, "1000 T nm": 56.0}, "LAK": {"100 T nm": 2.3, "1000 T nm": 54.0}, "HSE06": {"100 T nm": 2.6, "1000 T nm": 58.0}, "r²SCAN with spin–orbit coupling": {"100 T nm": 2.1, "1000 T nm": 54.0}}, "longitudinal_mean": {"r²SCAN": {"100 T nm": 1.3, "1000 T nm": 26.0}, "PBEsol": {"100 T nm": 1.2, "1000 T nm": 25.0}, "LAK": {"100 T nm": 1.3, "1000 T nm": 26.0}, "HSE06": {"100 T nm": 1.4, "1000 T nm": 30.0}, "r²SCAN with spin–orbit coupling": {"100 T nm": 1.2, "1000 T nm": 26.0}}, "in_r²SCAN_at_100_T_nm": {"field along x": {"current along x": 0.53, "current along y": 3.4, "current along z": 0.73}, "field along y": {"current along x": 2.4, "current along y": 2.9, "current along z": 2.3}, "field along z": {"current along x": 0.65, "current along y": 4.6, "current along z": 0.46}}}, "Fermi_surface": {"r²SCAN": {"rho_lambda_1e-16_ohm_m2": {"along a": 11.2, "along b": 50.5, "along c": 9.63, "mean": 14.1}, "mean_speed_1e5_m_s": 4.58, "ballistic_conductance_1e15_S_m2": {"(001)": 0.66, "(100)": 0.597, "(010)": 0.235, "(110)": 0.584, "(101)": 0.649, "(011)": 0.645, "(111)": 0.642}}, "PBEsol": {"rho_lambda_1e-16_ohm_m2": {"along a": 10.7, "along b": 39.2, "along c": 9.39, "mean": 13.3}, "mean_speed_1e5_m_s": 4.13, "ballistic_conductance_1e15_S_m2": {"(001)": 0.677, "(100)": 0.63, "(010)": 0.276, "(110)": 0.617, "(101)": 0.682, "(011)": 0.665, "(111)": 0.674}}, "LAK": {"rho_lambda_1e-16_ohm_m2": {"along a": 11.2, "along b": 54.2, "along c": 9.39, "mean": 14.0}, "mean_speed_1e5_m_s": 4.75, "ballistic_conductance_1e15_S_m2": {"(001)": 0.672, "(100)": 0.598, "(010)": 0.224, "(110)": 0.585, "(101)": 0.657, "(011)": 0.656, "(111)": 0.649}}, "HSE06": {"rho_lambda_1e-16_ohm_m2": {"along a": 10.7, "along b": 50.8, "along c": 9.1, "mean": 13.5}, "mean_speed_1e5_m_s": 5.59, "ballistic_conductance_1e15_S_m2": {"(001)": 0.691, "(100)": 0.625, "(010)": 0.235, "(110)": 0.612, "(101)": 0.682, "(011)": 0.676, "(111)": 0.674}}, "r²SCAN with spin–orbit coupling": {"rho_lambda_1e-16_ohm_m2": {"along a": 11.4, "along b": 51.3, "along c": 9.68, "mean": 14.2}, "mean_speed_1e5_m_s": 4.51, "ballistic_conductance_1e15_S_m2": {"(001)": 0.656, "(100)": 0.591, "(010)": 0.231, "(110)": 0.579, "(101)": 0.645, "(011)": 0.642, "(111)": 0.637}}}, "at_0_K": {"Hall_coefficient_1e-10_m3_C": {"r²SCAN": {"equal_mean_free_paths": {"field along a": -0.766, "field along b": 0.081, "field along c": 3.51, "mean": 0.943}, "equal_relaxation_times": {"field along a": -0.561, "field along b": 1.02, "field along c": 5.59, "mean": 2.02}}}, "largest_change_of_a_component_with_finer_meshes_and_sheets_in_r²SCAN": {"equal_mean_free_paths": {"1e-10_m3_C": 0.009, "percent_of_the_largest_component": 0.3}, "equal_relaxation_times": {"1e-10_m3_C": 0.019, "percent_of_the_largest_component": 0.3}}}, "copper_calculated_likewise": {"Hall_coefficient_at_295_K_1e-10_m3_C": {"with_the_phonons'_scattering": {"r²SCAN": -0.399, "PBEsol": -0.389, "RPBE": -0.477}, "equal_mean_free_paths": {"r²SCAN": -0.357, "PBEsol": -0.358, "LAK": -0.35, "HSE06": -0.375}, "equal_relaxation_times": {"r²SCAN": -0.452, "PBEsol": -0.453, "LAK": -0.444, "HSE06": -0.472}}, "transverse_magnetoresistance_at_100_T_nm_percent": {"r²SCAN": 0.027, "PBEsol": 0.027, "LAK": 0.027, "HSE06": 0.028}}, "structure_in_r²SCAN": {"conventional_cell": {"lengths_A": [4.2353, 17.5632, 4.2476], "angles_deg": [90.0, 90.0, 90.0]}, "primitive_vectors_A": [[2.1177, -8.7816, 0.0], [2.1177, 8.7816, 0.0], [0.0, 0.0, 4.2476]], "fractional_sites": [["La", 0.6412, 0.3588, 0.0], ["La", 0.3588, 0.6412, 0.0], ["Ni", 0.9289, 0.0711, 0.5], ["Ni", 0.0711, 0.9289, 0.5], ["Ga", 0.0, 0.0, 0.0], ["Ga", 0.5, 0.5, 0.5], ["Ga", 0.7907, 0.2093, 0.5], ["Ga", 0.2093, 0.7907, 0.5]]}, "notes_on_the_results": {"doubts": ["In HSE06 the program warned of a possible lower state, with a gap or unpaired spins, though true metals can get that warning too. None was searched for.", "In r²SCAN its bands' parts of the mean Hall coefficient for equal paths nearly cancel, so unequal scattering could change even its sign.", "In r²SCAN its ρλ differs 5.2-fold between directions, so a polycrystal's Hall coefficient can lie far from this mean."]}, "run_times": ["r²SCAN relaxation of the crystal, with a search for lower electronic states, in our DFT code (8 atoms): 334 s on 32 vCPUs (AMD EPYC).", "r²SCAN Fermi sheets at 295 K, with their orbits in a magnetic field, in our DFT code (8 atoms): 365 s on 16 vCPUs (Intel Xeon).", "r²SCAN Fermi sheets at 0 K, with their orbits in a magnetic field, in our DFT code, 2 runs (8 atoms): 70 to 226 s each on 16 vCPUs (AMD EPYC 9755, Intel Xeon).", "PBEsol Fermi sheets at 295 K, with their orbits in a magnetic field, in our DFT code (8 atoms): 288 s on 16 vCPUs (Intel Xeon).", "LAK Fermi sheets at 295 K, with their orbits in a magnetic field, in our DFT code (8 atoms): 232 s on 16 vCPUs (AMD EPYC).", "HSE06 Fermi sheets at 295 K, with their orbits in a magnetic field, in our DFT code (8 atoms): 477 s on 16 vCPUs (Intel Xeon).", "r²SCAN with spin–orbit coupling Fermi sheets at 295 K, with their orbits in a magnetic field, in our DFT code, in which at least one calculation stopped for want of memory: 250 s on 16 vCPUs (AMD EPYC).", "r²SCAN with spin–orbit coupling Fermi sheets at 295 K, with their orbits in a magnetic field, in our DFT code (8 atoms): 189 s on 16 vCPUs (Intel Xeon).", "r²SCAN with spin–orbit coupling Fermi sheets at 295 K, for the sum over their triangles, in our DFT code (8 atoms): 252 s on 16 vCPUs (Intel Xeon)."]}